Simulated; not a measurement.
{"formula": "La3Ir7Cu2", "space_group": "R-3m", "property": "electric field gradients and quadrupole couplings", "method": {"name": "r²SCAN", "program": "dft", "known_error": "These runs use's own PAW data, which differ from the ground state's."}, "notes": ["The gradients are for atoms at rest. Vzz is the tensor's principal value of largest size. A coupling is the size of eQVzz/h, for the isotope's tabulated quadrupole moment Q (Stone, IAEA, INDC(NDS)-0833, 2021). A site's number counts its element's sites in the structure's order.", "Spin–orbit coupling is left out, which can move the gradients at and beside Ir. In our tests it moved some heavy elements' by next to nothing, and Bi's in Bi₂Se₃ by over half."], "caution": "Some of these results are doubtful; see the notes after them.", "structure": {"cell": {"a": 5.393, "c": 25.58}, "sites": [["La", "3a", 0, 0, 0], ["La", "6c", 0, 0, 0.14], ["Ir", "3b", 0, 0, 0.5], ["Ir", "18h", 0.1648, 0.8352, 0.2529], ["Cu", "6c", 0, 0, 0.3341]], "relaxed_in": "r²SCAN", "starting_structure": "a calculated one from the Alexandria database"}, "values": {"sites": {"La1": {"Vzz_1e21_V_per_m2": 9.71, "asymmetry": 0.0, "isotope": "139La", "quadrupole_coupling_size_MHz": 48.3, "highest_NQR_line_MHz": 10.4}, "La2": {"Vzz_1e21_V_per_m2": -1.3, "asymmetry": 0.0, "isotope": "139La", "quadrupole_coupling_size_MHz": 6.47, "highest_NQR_line_MHz": 1.39}, "Ir1": {"Vzz_1e21_V_per_m2": -19.2, "asymmetry": 0.0, "Vzz_axis": "along c", "isotope": "191Ir", "quadrupole_coupling_size_MHz": 378, "highest_NQR_line_MHz": 189}, "Ir2": {"Vzz_1e21_V_per_m2": -25.8, "asymmetry": 0.17, "Vzz_axis": "at 61° to its shortest bond (to Cu)", "isotope": "191Ir", "quadrupole_coupling_size_MHz": 509, "highest_NQR_line_MHz": 256}, "Cu": {"Vzz_1e21_V_per_m2": -4.84, "asymmetry": 0.0, "isotope": "63Cu", "quadrupole_coupling_size_MHz": 25.8, "highest_NQR_line_MHz": 12.9}}}, "ground_state": {"method": "r²SCAN", "program": "dft", "energy_above_hull_meV_per_atom": 0, "magnetic_order": "none"}, "notes_on_the_results": {"notes": ["By Löwdin's projections in the DFT code, Ir1's d orbitals hold 7.94 electrons, and dxy + dx²−y² − (dxz + dyz)/2 − dz² is +0.34, with z along the axis of Vzz; Ir2's d orbitals hold 8.03 electrons, and dxy + dx²−y² − (dxz + dyz)/2 − dz² is +0.26, with z along the axis of Vzz. These counts move charge from anions to cations, so they compare only between sites with like neighbours, and to about 0.03 electron. A positive imbalance makes Vzz more positive, but uneven p orbitals, which aren't counted, often outweigh it.", "The gradient at Ir1 and Ir2 is less sure than the known error says.", "At La1, La2 and Cu, a coarser mesh of k-points may change the gradient by up to a quarter, or by 0.04 × 10²¹ V/m² where it is small."]}, "run_times": {"this_property": ["r²SCAN single point with electric field gradients (12 atoms, 864 k-points): 61 s on 4 vCPUs (Intel Xeon).", "r²SCAN single point with electric field gradients on a coarser k-mesh as a check (12 atoms, 500 k-points): 49 s on 4 vCPUs (Intel Xeon).", "r²SCAN single point (12 atoms, 500 k-points): 44 s on 4 vCPUs (AMD EPYC).", "Together these used 10 vCPU-minutes."]}}